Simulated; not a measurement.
{"formula": "LiMnF4·H2O", "space_group": "Pnma", "property": "magnetic ground state among collinear orders", "method": {"name": "r²SCAN+U (U = 1.7 eV on Mn)", "program": "dft", "known_error": "On oxides and halides with a U in our tests, it told rightly whether a magnet has a net moment or is an antiferromagnet in 158 of 184, missed measured ordered moments by 0.3 μB on average, and gave an order to 10 of 11 that really have none. Its competing phases and elements may have used one too. Put on one zero, their energies agreed within 0.13 meV per atom in nine of ten, but about one magnetic run in fifty ended in another state."}, "notes": ["The moments are spins alone, and a site's is that within a sphere whose radius is about 0.4 of its atom's shortest bond.", "A label such as F2 counts that element's sites, in the structure's order.", "In our tests on five chlorides and bromides, the gap in r²SCAN with a U was up to 1.5 eV too narrow. We have tested no fluoride, whose gap may be several eV too narrow."], "caution": "Some of these results are doubtful; see the notes after them.", "structure": {"cell": {"a": 5.321, "b": 12.256, "c": 5.422}, "sites": [["Li", "4c", 0.2084, 0.25, 0.2694], ["Mn", "4a", 0, 0, 0], ["O", "4c", 0.4503, 0.25, 0.9565], ["H", "8d", 0.1029, 0.6864, 0.3642], ["F", "8d", 0.0364, 0.6407, 0.8885], ["F", "8d", 0.2198, 0.544, 0.3163]], "relaxed_in": "r²SCAN+U (U = 1.7 eV on Mn)", "starting_structure": "a calculated one from the Materials Project"}, "values": {"magnetic_order": "ferromagnetic", "kind_of_order_is_decided_in_this_method": false, "net_moment_μB_per_formula_unit": 4.0, "magnetisation_T": 0.53, "site_moments_μB": {"Mn": 3.29, "F2": 0.04}, "list_of_orders": [{"order": "parallel spins", "energy_meV_per_magnetic_atom": 0}, {"order": "spins opposed in none of the Mn–Mn pairs at 3.80 Å and half at 6.13 Å", "energy_meV_per_magnetic_atom": 0.0}, {"order": "spins opposed in none of the Mn–Mn pairs at 3.80 Å and all at 6.13 Å", "energy_meV_per_magnetic_atom": 0.1}, {"order": "spins opposed in 1/4 of the Mn–Mn pairs at 3.80 Å and none at 6.13 Å", "energy_meV_per_magnetic_atom": 4.6}, {"order": "spins opposed in all of the Mn–Mn pairs at 3.80 Å and none at 6.13 Å", "energy_meV_per_magnetic_atom": 17.5}]}, "ground_state": {"method": "r²SCAN+U", "program": "dft", "energy_above_hull_meV_per_atom": 0}, "notes_on_the_results": {"notes": ["By their coarse meshes of k-points, the list's energies can be several meV off.", "The magnetic order is undecided, since the lowest states are too close to rank with confidence. One of them has opposed spins and no net moment, and the values are for another. The pairs that F bridges at over 140° are Mn–F–Mn at 3.80 Å (142°).", "This is the lowest state found from 18 collinear starts. The list's distances and energies, per Mn, are from rougher runs with fewer k-points, on the structure relaxed from parallel spins. With the full k-points, and relaxed only where that promised a gain, the best other state of short period lies 0.1 meV per Mn higher. An order that turns over less often, as with two layers up and two down, lies closer to parallel spins, at 0.0 meV per Mn with the full k-points, but isn't counted as the best other state. The gap depends on the order: in r²SCAN+U and on the same k-points, another state, with opposed spins and no net moment, has a gap that is 0.06 eV wider. In the rougher runs, an opposed order at +0.1 meV per Mn has a gap in r²SCAN+U that is 0.11 eV wider than parallel spins'. The list leaves out further states, from +8.5 up.", "The electrons with a U may settle in several states, and this is the lowest that a search found in this cell."]}}